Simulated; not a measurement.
{"formula": "TaCrMnGa", "space_group": "F-43m", "property": "magnetic ground state among collinear orders", "method": {"name": "r²SCAN", "program": "dft", "known_error": "On metals of V to Ni other than oxides and halides in our tests, it told rightly whether a magnet has a net moment or is an antiferromagnet in 82 of 96, made strong magnets' net moments 14% too large on average, and gave moments to 13 of 22 that have no magnetic order. Its competing phases and elements may have used any of our builds. Put on one zero, their energies agreed within 0.13 meV per atom in nine of ten, but about one magnetic run in fifty ended in another state."}, "notes": ["The moments are spins alone, and a site's is that within a sphere whose radius is about 0.4 of its atom's shortest bond.", "The values with spin–orbit coupling rest on a further run, with no atom moved and the spins started along c. All the others leave it out.", "Moments that are too large can reverse the polarisation's sign, as they do in iron.", "r²SCAN puts the magnetic metals Cr, Fe and Co too low in energy beside many of their compounds, so one that has been made can seem unstable, most of all where that element is among its competing phases.", "In our tests r²SCAN made most magnetic metals' net moments too large, a few by over half. A weak moment can be several times too large, and even a large one may not be real."], "caution": "Some of these results are doubtful; see the notes after them.", "values": {"magnetic_order": "ferromagnetic", "kind_of_order_is_decided_in_this_method": true, "net_moment_μB_per_formula_unit": 3.0, "magnetisation_T": 0.64, "site_moments_μB": {"Ta": -0.4, "Cr": 2.46, "Mn": 1.0, "Ga": -0.05}, "spin_polarisation_at_fermi_level_percent": -62, "with_spin_orbit": {"sizes_of_spin_moments_μB": {"Ta": 0.4, "Cr": 2.45, "Mn": 1.0}, "net_spin_moment_μB_per_formula_unit": 3.0}, "without_it_on_the_same_k_points": {"sizes_of_spin_moments_μB": {"Ta": 0.4, "Cr": 2.46, "Mn": 1.0}, "net_spin_moment_μB_per_formula_unit": 3.0}, "list_of_orders": [{"order": "parallel spins", "energy_meV_per_magnetic_atom": 0}, {"order": "spins opposed in 1/6 of the Cr–Mn pairs at 3.02 Å (0.7 μB on Mn)", "energy_meV_per_magnetic_atom": 142}, {"order": "spins opposed in half of the Cr–Mn pairs at 3.02 Å (1.3 μB on Mn)", "energy_meV_per_magnetic_atom": 150}, {"order": "spins opposed in 2/3 of the Cr–Mn pairs at 3.02 Å (1.8 μB on Mn)", "energy_meV_per_magnetic_atom": 155}]}, "structure": {"cell": {"a": 6.032}, "sites": [["Ta", "4a", 0, 0, 0], ["Cr", "4c", 0.25, 0.25, 0.25], ["Mn", "4d", 0.75, 0.75, 0.75], ["Ga", "4b", 0.5, 0.5, 0.5]], "relaxed_in": "r²SCAN", "starting_structure": "a calculated one from the Open Quantum Materials Database"}, "ground_state": {"method": "r²SCAN", "program": "dft", "energy_above_hull_meV_per_atom": 97}, "notes_on_the_results": {"notes": ["By their coarse meshes of k-points, the list's energies can be several meV off.", "The polarisation is averaged over about 0.1 eV, and is negative since it favours the minority spin.", "The opposed moments on Ta are too small to count in the order's name, and over 0.5 μB they would make it ferrimagnetic.", "This is the lowest state found from 14 collinear starts. The list's distances and energies, per Cr or Mn atom, are from rougher runs with fewer k-points, on the structure relaxed from parallel spins. With the two compared states relaxed and with the full k-points, the best other state (spins opposed in half of the pairs at 3.02 Å) lies 143 meV per Cr or Mn atom higher. The list leaves out further states, from +327 up.", "The majority spin has a gap of 0.70 eV, with the Fermi level within 0.05 eV of its lower edge."]}}